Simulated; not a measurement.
{"series": "A film of polar (Pca2₁) Hf₀.₅Zr₀.₅O₂ (111), at the polar bulk's lattice, between Pt(111) electrodes", "what_changes": "the film's thickness", "about": "These values are gathered from the members' own records, and the series may have further members that aren't given here. A pair of members is compared in the methods that have both. The methods disagree on it if two put it in opposite orders, each by more than any stated margin, and it's otherwise too close to tell if one is within that margin. Signs are counted likewise. A percentage is null where the mean size is within the margin. Agreement between methods doesn't show that they're right.", "quantities": [{"quantity": "the upward polarisation in the film's middle, as a share of the bulk's at the same strain, after relaxing from the upward state", "methods_and_checks": ["Each is a shorted, periodic stack at 0 K, relaxed in r²SCAN+rVV10 in VASP from one domain, with interfaces that the learned potential PET-MAD proposed. The other methods are single points on that structure. The electrodes are strained onto the film, by amounts and in cells that can differ between members. An alloy is one ordered arrangement. A stack with an electrode of pure Fe, Co or Ni has collinear spin, and any other has no spin, even if it's magnetic. The barriers' changes on switching also miss our mark. Eight are a mean of 0.7 eV (130%) from measured ones, which is worse than guessing no change. SrRuO₃'s screening length on BaTiO₃ is 2.1 and 3.4 times two measured ones. An electrode twice as thick moved two stacks' changes by 0.05 eV (14 and 10%). Faces of nearly the same energy can have very different barriers, and the search can miss a lower one. Between HfO₂, Hf₀.₅Zr₀.₅O₂ and ZrO₂ on one electrode, beyond the usual shift between those films, 30% of the barriers differed by over 0.25 eV (14% of their mean), and the worst by 2.5 eV, which can reverse the change on switching. So such a difference may come from the face that was found, and not from the film or electrode."], "members": [{"member": "4 cation planes", "note": "It has doubts on a distorted electrode and its thinness.", "r²SCAN+rVV10": 1.01}, {"member": "6 cation planes", "note": "It has doubts on a distorted electrode.", "r²SCAN+rVV10": 1.0}, {"member": "8 cation planes", "note": "It has doubts on a distorted electrode.", "r²SCAN+rVV10": 1.0}, {"member": "10 cation planes", "note": "It has doubts on a distorted electrode.", "r²SCAN+rVV10": 1.0}]}, {"quantity": "the electron barrier at the top electrode, with the polarisation pointing towards it, with HSE06's band edges, in eV", "methods_and_checks": ["Each is a shorted, periodic stack at 0 K, relaxed in r²SCAN+rVV10 in VASP from one domain, with interfaces that the learned potential PET-MAD proposed. The other methods are single points on that structure. The electrodes are strained onto the film, by amounts and in cells that can differ between members. An alloy is one ordered arrangement. A stack with an electrode of pure Fe, Co or Ni has collinear spin, and any other has no spin, even if it's magnetic. A barrier is the distance from the Fermi level to the film's band edge, extrapolated to its outermost cations along the straight line of the electrostatic potential at its middle's atoms, whose slope is the field. In a polar (001) fluorite that line is fitted with a tail from each face, which falls to 31% a plane, so its field is the one that the middle would have without the faces' distortions. The values with HSE06's edges are r²SCAN+rVV10's, moved by HSE06's shift of the edge in the film's bulk, so for one bulk their changes are r²SCAN+rVV10's own. These ideal interfaces miss our marks against measured ones, which are rough, oxidised and full of defects. Our 52 barriers with HSE06's edges are a mean of 0.6 eV (28%) off, counting three that we couldn't calculate as wholly wrong, and their changes between electrodes 0.47 eV (94%), with 71% of signs right. In GaN the Fermi level always came out too near the valence band, by up to 1.2 eV. In our own tests, HSE06 in the whole stack differed from its edges alone by a mean of 0.15 eV, and by up to 0.7 (25%). An electrode twice as thick moved two stacks' barriers by up to 0.07 eV (3%), and Quantum ESPRESSO matched VASP's PBEsol barriers to a mean of 0.01 eV (under 1%). Faces of nearly the same energy can have very different barriers, and the search can miss a lower one. Between HfO₂, Hf₀.₅Zr₀.₅O₂ and ZrO₂ on one electrode, beyond the usual shift between those films, 30% of the barriers differed by over 0.25 eV (14% of their mean), and the worst by 2.5 eV, which can reverse the change on switching. So such a difference may come from the face that was found, and not from the film or electrode."], "members": [{"member": "6 cation planes", "note": "It has doubts on a distorted electrode.", "HSE06's edges on r²SCAN+rVV10's line-up": 2.83}, {"member": "8 cation planes", "note": "It has doubts on a distorted electrode.", "HSE06's edges on r²SCAN+rVV10's line-up": 2.82}, {"member": "10 cation planes", "note": "It has doubts on a distorted electrode.", "HSE06's edges on r²SCAN+rVV10's line-up": 2.82}]}, {"quantity": "the electron barrier at the top electrode, with the polarisation pointing towards it, in eV", "methods_and_checks": ["Each is a shorted, periodic stack at 0 K, relaxed in r²SCAN+rVV10 in VASP from one domain, with interfaces that the learned potential PET-MAD proposed. The other methods are single points on that structure. The electrodes are strained onto the film, by amounts and in cells that can differ between members. An alloy is one ordered arrangement. A stack with an electrode of pure Fe, Co or Ni has collinear spin, and any other has no spin, even if it's magnetic. A barrier is the distance from the Fermi level to the film's band edge, extrapolated to its outermost cations along the straight line of the electrostatic potential at its middle's atoms, whose slope is the field. In a polar (001) fluorite that line is fitted with a tail from each face, which falls to 31% a plane, so its field is the one that the middle would have without the faces' distortions. These ideal interfaces miss our marks against measured ones, which are rough, oxidised and full of defects. Our 52 barriers with HSE06's edges are a mean of 0.6 eV (28%) off, counting three that we couldn't calculate as wholly wrong, and their changes between electrodes 0.47 eV (94%), with 71% of signs right. In GaN the Fermi level always came out too near the valence band, by up to 1.2 eV. In our own tests, HSE06 in the whole stack differed from its edges alone by a mean of 0.15 eV, and by up to 0.7 (25%). An electrode twice as thick moved two stacks' barriers by up to 0.07 eV (3%), and Quantum ESPRESSO matched VASP's PBEsol barriers to a mean of 0.01 eV (under 1%). Faces of nearly the same energy can have very different barriers, and the search can miss a lower one. Between HfO₂, Hf₀.₅Zr₀.₅O₂ and ZrO₂ on one electrode, beyond the usual shift between those films, 30% of the barriers differed by over 0.25 eV (14% of their mean), and the worst by 2.5 eV, which can reverse the change on switching. So such a difference may come from the face that was found, and not from the film or electrode."], "members": [{"member": "6 cation planes", "note": "It has doubts on a distorted electrode.", "r²SCAN+rVV10": 2.41, "PBEsol": 2.1, "LDA": 2.05, "RPBE": 2.17, "TASK": 2.86}, {"member": "8 cation planes", "note": "It has doubts on a distorted electrode.", "r²SCAN+rVV10": 2.4, "PBEsol": 2.09, "LDA": 2.04, "RPBE": 2.16, "TASK": 2.85}, {"member": "10 cation planes", "note": "It has doubts on a distorted electrode.", "r²SCAN+rVV10": 2.4, "PBEsol": 2.1, "LDA": 2.05, "RPBE": 2.16, "TASK": 2.85}], "agreement": {"margin": 0.05, "all methods": {"on_each_member's_sign": {"agree": 3, "disagree": 0}, "on_each_pair's_order": {"agree": 0, "disagree": 0, "too_close_to_tell": 3}}, "PBEsol against r²SCAN+rVV10": {"on_each_member's_sign": {"agree": 3, "disagree": 0}, "on_each_pair's_order": {"agree": 0, "disagree": 0, "too_close_to_tell": 3}, "mean_difference": -0.307, "mean_absolute_difference_as_percent_of_the_mean_size": 12.8, "mean_absolute_difference_in_changes_between_members_as_percent_of_their_mean_size": null}, "LDA against r²SCAN+rVV10": {"on_each_member's_sign": {"agree": 3, "disagree": 0}, "on_each_pair's_order": {"agree": 0, "disagree": 0, "too_close_to_tell": 3}, "mean_difference": -0.357, "mean_absolute_difference_as_percent_of_the_mean_size": 14.8, "mean_absolute_difference_in_changes_between_members_as_percent_of_their_mean_size": null}, "RPBE against r²SCAN+rVV10": {"on_each_member's_sign": {"agree": 3, "disagree": 0}, "on_each_pair's_order": {"agree": 0, "disagree": 0, "too_close_to_tell": 3}, "mean_difference": -0.24, "mean_absolute_difference_as_percent_of_the_mean_size": 10.0, "mean_absolute_difference_in_changes_between_members_as_percent_of_their_mean_size": null}, "TASK against r²SCAN+rVV10": {"on_each_member's_sign": {"agree": 3, "disagree": 0}, "on_each_pair's_order": {"agree": 0, "disagree": 0, "too_close_to_tell": 3}, "mean_difference": 0.45, "mean_absolute_difference_as_percent_of_the_mean_size": 18.7, "mean_absolute_difference_in_changes_between_members_as_percent_of_their_mean_size": null}}}, {"quantity": "the electron barrier at the top electrode, with the polarisation pointing away from it, with HSE06's band edges, in eV", "methods_and_checks": ["Each is a shorted, periodic stack at 0 K, relaxed in r²SCAN+rVV10 in VASP from one domain, with interfaces that the learned potential PET-MAD proposed. The other methods are single points on that structure. The electrodes are strained onto the film, by amounts and in cells that can differ between members. An alloy is one ordered arrangement. A stack with an electrode of pure Fe, Co or Ni has collinear spin, and any other has no spin, even if it's magnetic. A barrier is the distance from the Fermi level to the film's band edge, extrapolated to its outermost cations along the straight line of the electrostatic potential at its middle's atoms, whose slope is the field. In a polar (001) fluorite that line is fitted with a tail from each face, which falls to 31% a plane, so its field is the one that the middle would have without the faces' distortions. The values with HSE06's edges are r²SCAN+rVV10's, moved by HSE06's shift of the edge in the film's bulk, so for one bulk their changes are r²SCAN+rVV10's own. These ideal interfaces miss our marks against measured ones, which are rough, oxidised and full of defects. Our 52 barriers with HSE06's edges are a mean of 0.6 eV (28%) off, counting three that we couldn't calculate as wholly wrong, and their changes between electrodes 0.47 eV (94%), with 71% of signs right. In GaN the Fermi level always came out too near the valence band, by up to 1.2 eV. In our own tests, HSE06 in the whole stack differed from its edges alone by a mean of 0.15 eV, and by up to 0.7 (25%). An electrode twice as thick moved two stacks' barriers by up to 0.07 eV (3%), and Quantum ESPRESSO matched VASP's PBEsol barriers to a mean of 0.01 eV (under 1%). Faces of nearly the same energy can have very different barriers, and the search can miss a lower one. Between HfO₂, Hf₀.₅Zr₀.₅O₂ and ZrO₂ on one electrode, beyond the usual shift between those films, 30% of the barriers differed by over 0.25 eV (14% of their mean), and the worst by 2.5 eV, which can reverse the change on switching. So such a difference may come from the face that was found, and not from the film or electrode."], "members": [{"member": "6 cation planes", "note": "It has doubts on a distorted electrode.", "HSE06's edges on r²SCAN+rVV10's line-up": 2.82}, {"member": "8 cation planes", "note": "It has doubts on a distorted electrode.", "HSE06's edges on r²SCAN+rVV10's line-up": 2.85}, {"member": "10 cation planes", "note": "It has doubts on a distorted electrode.", "HSE06's edges on r²SCAN+rVV10's line-up": 2.85}]}, {"quantity": "the electron barrier at the top electrode, with the polarisation pointing away from it, in eV", "methods_and_checks": ["Each is a shorted, periodic stack at 0 K, relaxed in r²SCAN+rVV10 in VASP from one domain, with interfaces that the learned potential PET-MAD proposed. The other methods are single points on that structure. The electrodes are strained onto the film, by amounts and in cells that can differ between members. An alloy is one ordered arrangement. A stack with an electrode of pure Fe, Co or Ni has collinear spin, and any other has no spin, even if it's magnetic. A barrier is the distance from the Fermi level to the film's band edge, extrapolated to its outermost cations along the straight line of the electrostatic potential at its middle's atoms, whose slope is the field. In a polar (001) fluorite that line is fitted with a tail from each face, which falls to 31% a plane, so its field is the one that the middle would have without the faces' distortions. These ideal interfaces miss our marks against measured ones, which are rough, oxidised and full of defects. Our 52 barriers with HSE06's edges are a mean of 0.6 eV (28%) off, counting three that we couldn't calculate as wholly wrong, and their changes between electrodes 0.47 eV (94%), with 71% of signs right. In GaN the Fermi level always came out too near the valence band, by up to 1.2 eV. In our own tests, HSE06 in the whole stack differed from its edges alone by a mean of 0.15 eV, and by up to 0.7 (25%). An electrode twice as thick moved two stacks' barriers by up to 0.07 eV (3%), and Quantum ESPRESSO matched VASP's PBEsol barriers to a mean of 0.01 eV (under 1%). Faces of nearly the same energy can have very different barriers, and the search can miss a lower one. Between HfO₂, Hf₀.₅Zr₀.₅O₂ and ZrO₂ on one electrode, beyond the usual shift between those films, 30% of the barriers differed by over 0.25 eV (14% of their mean), and the worst by 2.5 eV, which can reverse the change on switching. So such a difference may come from the face that was found, and not from the film or electrode."], "members": [{"member": "6 cation planes", "note": "It has doubts on a distorted electrode.", "r²SCAN+rVV10": 2.4, "PBEsol": 2.09, "LDA": 2.04, "RPBE": 2.15, "TASK": 2.86}, {"member": "8 cation planes", "note": "It has doubts on a distorted electrode.", "r²SCAN+rVV10": 2.42, "PBEsol": 2.11, "LDA": 2.06, "RPBE": 2.18, "TASK": 2.89}, {"member": "10 cation planes", "note": "It has doubts on a distorted electrode.", "r²SCAN+rVV10": 2.43, "PBEsol": 2.12, "LDA": 2.08, "RPBE": 2.19, "TASK": 2.9}], "agreement": {"margin": 0.05, "all methods": {"on_each_member's_sign": {"agree": 3, "disagree": 0}, "on_each_pair's_order": {"agree": 0, "disagree": 0, "too_close_to_tell": 3}}, "PBEsol against r²SCAN+rVV10": {"on_each_member's_sign": {"agree": 3, "disagree": 0}, "on_each_pair's_order": {"agree": 0, "disagree": 0, "too_close_to_tell": 3}, "mean_difference": -0.31, "mean_absolute_difference_as_percent_of_the_mean_size": 12.8, "mean_absolute_difference_in_changes_between_members_as_percent_of_their_mean_size": null}, "LDA against r²SCAN+rVV10": {"on_each_member's_sign": {"agree": 3, "disagree": 0}, "on_each_pair's_order": {"agree": 0, "disagree": 0, "too_close_to_tell": 3}, "mean_difference": -0.357, "mean_absolute_difference_as_percent_of_the_mean_size": 14.8, "mean_absolute_difference_in_changes_between_members_as_percent_of_their_mean_size": null}, "RPBE against r²SCAN+rVV10": {"on_each_member's_sign": {"agree": 3, "disagree": 0}, "on_each_pair's_order": {"agree": 0, "disagree": 0, "too_close_to_tell": 3}, "mean_difference": -0.243, "mean_absolute_difference_as_percent_of_the_mean_size": 10.1, "mean_absolute_difference_in_changes_between_members_as_percent_of_their_mean_size": null}, "TASK against r²SCAN+rVV10": {"on_each_member's_sign": {"agree": 3, "disagree": 0}, "on_each_pair's_order": {"agree": 0, "disagree": 0, "too_close_to_tell": 3}, "mean_difference": 0.467, "mean_absolute_difference_as_percent_of_the_mean_size": 19.3, "mean_absolute_difference_in_changes_between_members_as_percent_of_their_mean_size": null}}}, {"quantity": "the top electrode's electron barrier with the polarisation pointing away from it, less that with it pointing towards it, in eV", "methods_and_checks": ["Each is a shorted, periodic stack at 0 K, relaxed in r²SCAN+rVV10 in VASP from one domain, with interfaces that the learned potential PET-MAD proposed. The other methods are single points on that structure. The electrodes are strained onto the film, by amounts and in cells that can differ between members. An alloy is one ordered arrangement. A stack with an electrode of pure Fe, Co or Ni has collinear spin, and any other has no spin, even if it's magnetic. A barrier is the distance from the Fermi level to the film's band edge, extrapolated to its outermost cations along the straight line of the electrostatic potential at its middle's atoms, whose slope is the field. In a polar (001) fluorite that line is fitted with a tail from each face, which falls to 31% a plane, so its field is the one that the middle would have without the faces' distortions. A cubic electrode on a perovskite starts from one registry in both polarities, and otherwise each polarity has its own lowest interfaces. A change in their bonding can outweigh the imperfect screening, and reverse the sign. The barriers' changes on switching also miss our mark. Eight are a mean of 0.7 eV (130%) from measured ones, which is worse than guessing no change. SrRuO₃'s screening length on BaTiO₃ is 2.1 and 3.4 times two measured ones. An electrode twice as thick moved two stacks' changes by 0.05 eV (14 and 10%). Faces of nearly the same energy can have very different barriers, and the search can miss a lower one. Between HfO₂, Hf₀.₅Zr₀.₅O₂ and ZrO₂ on one electrode, beyond the usual shift between those films, 30% of the barriers differed by over 0.25 eV (14% of their mean), and the worst by 2.5 eV, which can reverse the change on switching. So such a difference may come from the face that was found, and not from the film or electrode."], "members": [{"member": "6 cation planes", "note": "It has doubts on a distorted electrode.", "r²SCAN+rVV10": -0.01, "PBEsol": -0.01, "LDA": -0.01, "RPBE": -0.01, "TASK": 0.01}, {"member": "8 cation planes", "note": "It has doubts on a distorted electrode.", "r²SCAN+rVV10": 0.03, "PBEsol": 0.02, "LDA": 0.03, "RPBE": 0.02, "TASK": 0.05}, {"member": "10 cation planes", "note": "It has doubts on a distorted electrode.", "r²SCAN+rVV10": 0.03, "PBEsol": 0.02, "LDA": 0.03, "RPBE": 0.02, "TASK": 0.05}], "agreement": {"margin": 0.05, "all methods": {"on_each_member's_sign": {"agree": 0, "disagree": 0, "too_close_to_tell": 3}, "on_each_pair's_order": {"agree": 0, "disagree": 0, "too_close_to_tell": 3}}, "PBEsol against r²SCAN+rVV10": {"on_each_member's_sign": {"agree": 0, "disagree": 0, "too_close_to_tell": 3}, "on_each_pair's_order": {"agree": 0, "disagree": 0, "too_close_to_tell": 3}, "mean_difference": -0.00667, "mean_absolute_difference_as_percent_of_the_mean_size": null, "mean_absolute_difference_in_changes_between_members_as_percent_of_their_mean_size": null}, "LDA against r²SCAN+rVV10": {"on_each_member's_sign": {"agree": 0, "disagree": 0, "too_close_to_tell": 3}, "on_each_pair's_order": {"agree": 0, "disagree": 0, "too_close_to_tell": 3}, "mean_difference": 0.0, "mean_absolute_difference_as_percent_of_the_mean_size": null, "mean_absolute_difference_in_changes_between_members_as_percent_of_their_mean_size": null}, "RPBE against r²SCAN+rVV10": {"on_each_member's_sign": {"agree": 0, "disagree": 0, "too_close_to_tell": 3}, "on_each_pair's_order": {"agree": 0, "disagree": 0, "too_close_to_tell": 3}, "mean_difference": -0.00667, "mean_absolute_difference_as_percent_of_the_mean_size": null, "mean_absolute_difference_in_changes_between_members_as_percent_of_their_mean_size": null}, "TASK against r²SCAN+rVV10": {"on_each_member's_sign": {"agree": 0, "disagree": 0, "too_close_to_tell": 3}, "on_each_pair's_order": {"agree": 0, "disagree": 0, "too_close_to_tell": 3}, "mean_difference": 0.02, "mean_absolute_difference_as_percent_of_the_mean_size": null, "mean_absolute_difference_in_changes_between_members_as_percent_of_their_mean_size": null}}}, {"quantity": "the top electrode's effective screening length, in Å", "methods_and_checks": ["Each is a shorted, periodic stack at 0 K, relaxed in r²SCAN+rVV10 in VASP from one domain, with interfaces that the learned potential PET-MAD proposed. The other methods are single points on that structure. The electrodes are strained onto the film, by amounts and in cells that can differ between members. An alloy is one ordered arrangement. A stack with an electrode of pure Fe, Co or Ni has collinear spin, and any other has no spin, even if it's magnetic. A barrier is the distance from the Fermi level to the film's band edge, extrapolated to its outermost cations along the straight line of the electrostatic potential at its middle's atoms, whose slope is the field. In a polar (001) fluorite that line is fitted with a tail from each face, which falls to 31% a plane, so its field is the one that the middle would have without the faces' distortions. The effective screening length is ε₀ times the barrier's change on switching, over the displacement field's. A cubic electrode on a perovskite starts from one registry in both polarities, and otherwise each polarity has its own lowest interfaces. A change in their bonding can outweigh the imperfect screening, and reverse the sign. The barriers' changes on switching also miss our mark. Eight are a mean of 0.7 eV (130%) from measured ones, which is worse than guessing no change. SrRuO₃'s screening length on BaTiO₃ is 2.1 and 3.4 times two measured ones. An electrode twice as thick moved two stacks' changes by 0.05 eV (14 and 10%). Faces of nearly the same energy can have very different barriers, and the search can miss a lower one. Between HfO₂, Hf₀.₅Zr₀.₅O₂ and ZrO₂ on one electrode, beyond the usual shift between those films, 30% of the barriers differed by over 0.25 eV (14% of their mean), and the worst by 2.5 eV, which can reverse the change on switching. So such a difference may come from the face that was found, and not from the film or electrode."], "members": [{"member": "6 cation planes", "note": "It has doubts on a distorted electrode.", "r²SCAN+rVV10": -0.002}, {"member": "8 cation planes", "note": "It has doubts on a distorted electrode.", "r²SCAN+rVV10": 0.004}, {"member": "10 cation planes", "note": "It has doubts on a distorted electrode.", "r²SCAN+rVV10": 0.004}]}, {"quantity": "the field along the polarisation, in MV/cm", "methods_and_checks": ["Each is a shorted, periodic stack at 0 K, relaxed in r²SCAN+rVV10 in VASP from one domain, with interfaces that the learned potential PET-MAD proposed. The other methods are single points on that structure. The electrodes are strained onto the film, by amounts and in cells that can differ between members. An alloy is one ordered arrangement. A stack with an electrode of pure Fe, Co or Ni has collinear spin, and any other has no spin, even if it's magnetic. A barrier is the distance from the Fermi level to the film's band edge, extrapolated to its outermost cations along the straight line of the electrostatic potential at its middle's atoms, whose slope is the field. In a polar (001) fluorite that line is fitted with a tail from each face, which falls to 31% a plane, so its field is the one that the middle would have without the faces' distortions. A cubic electrode on a perovskite starts from one registry in both polarities, and otherwise each polarity has its own lowest interfaces. A change in their bonding can outweigh the imperfect screening, and reverse the sign. The barriers' changes on switching also miss our mark. Eight are a mean of 0.7 eV (130%) from measured ones, which is worse than guessing no change. SrRuO₃'s screening length on BaTiO₃ is 2.1 and 3.4 times two measured ones. An electrode twice as thick moved two stacks' changes by 0.05 eV (14 and 10%). Faces of nearly the same energy can have very different barriers, and the search can miss a lower one. Between HfO₂, Hf₀.₅Zr₀.₅O₂ and ZrO₂ on one electrode, beyond the usual shift between those films, 30% of the barriers differed by over 0.25 eV (14% of their mean), and the worst by 2.5 eV, which can reverse the change on switching. So such a difference may come from the face that was found, and not from the film or electrode."], "members": [{"member": "6 cation planes", "note": "It has doubts on a distorted electrode.", "r²SCAN+rVV10": 0.08, "PBEsol": 0.08, "LDA": 0.05, "RPBE": 0.1, "TASK": -0.04}, {"member": "8 cation planes", "note": "It has doubts on a distorted electrode.", "r²SCAN+rVV10": -0.12, "PBEsol": -0.09, "LDA": -0.12, "RPBE": -0.09, "TASK": -0.22}, {"member": "10 cation planes", "note": "It has doubts on a distorted electrode.", "r²SCAN+rVV10": -0.11, "PBEsol": -0.09, "LDA": -0.12, "RPBE": -0.09, "TASK": -0.18}], "agreement": {"margin": 0.3, "all methods": {"on_each_member's_sign": {"agree": 0, "disagree": 0, "too_close_to_tell": 3}, "on_each_pair's_order": {"agree": 0, "disagree": 0, "too_close_to_tell": 3}}, "PBEsol against r²SCAN+rVV10": {"on_each_member's_sign": {"agree": 0, "disagree": 0, "too_close_to_tell": 3}, "on_each_pair's_order": {"agree": 0, "disagree": 0, "too_close_to_tell": 3}, "mean_difference": 0.0167, "mean_absolute_difference_as_percent_of_the_mean_size": null, "mean_absolute_difference_in_changes_between_members_as_percent_of_their_mean_size": null}, "LDA against r²SCAN+rVV10": {"on_each_member's_sign": {"agree": 0, "disagree": 0, "too_close_to_tell": 3}, "on_each_pair's_order": {"agree": 0, "disagree": 0, "too_close_to_tell": 3}, "mean_difference": -0.0133, "mean_absolute_difference_as_percent_of_the_mean_size": null, "mean_absolute_difference_in_changes_between_members_as_percent_of_their_mean_size": null}, "RPBE against r²SCAN+rVV10": {"on_each_member's_sign": {"agree": 0, "disagree": 0, "too_close_to_tell": 3}, "on_each_pair's_order": {"agree": 0, "disagree": 0, "too_close_to_tell": 3}, "mean_difference": 0.0233, "mean_absolute_difference_as_percent_of_the_mean_size": null, "mean_absolute_difference_in_changes_between_members_as_percent_of_their_mean_size": null}, "TASK against r²SCAN+rVV10": {"on_each_member's_sign": {"agree": 0, "disagree": 0, "too_close_to_tell": 3}, "on_each_pair's_order": {"agree": 0, "disagree": 0, "too_close_to_tell": 3}, "mean_difference": -0.0967, "mean_absolute_difference_as_percent_of_the_mean_size": null, "mean_absolute_difference_in_changes_between_members_as_percent_of_their_mean_size": null}}}]}